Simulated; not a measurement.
{"formula": "ScB2", "space_group": "P6/mmm", "property": "the elastic constants, and the bulk, shear and Young's moduli, in HSE06", "method": {"name": "small strains in HSE06, starting from the crystal as relaxed in HSE06", "program": "dft", "run_in": "HSE06", "as_run": ["The DFT code strained the relaxed crystal in HSE06. Its stresses are corrected for a coarse k-mesh by runs of r²SCAN. r²SCAN has next to no gap there, so that correction is rough."], "in_general": "The crystal is relaxed in HSE06, with D3 dispersion if its ground state is in HSE06+D3 or has layers, chains or molecules, and strained slightly along each independent direction, in its magnetic order. Each cell's atoms are relaxed on a coarse k-mesh, and r²SCAN's change of stress on a fine one corrects for that, except in magnetic, correlated or nearly gapless insulators. The moduli are Hill's means at 0 K. The DFT code relaxes the crystal and each strained cell's atoms, and gives the stresses. Our own scripts combine them and fit the constants."}, "caution": "Some of these results are doubtful; see the notes after them.", "values": {"bulk_modulus_in_HSE06_in_GPa": 201, "shear_modulus_in_HSE06_in_GPa": 213, "Young's_modulus_in_HSE06_in_GPa": 472}, "structure": {"cell": {"a": 3.136, "c": 3.513}, "sites": [["Sc", "1a", 0, 0, 0], ["B", "2d", "1/3", "2/3", 0.5]], "relaxed_in": "HSE06", "starting_structure": "a measured one from the Crystallography Open Database"}, "notes_on_the_results": {"notes": ["The DFT code strained the relaxed crystal in HSE06. Its stresses are corrected for a coarse k-mesh by runs of r²SCAN. r²SCAN has next to no gap there, so that correction is rough.", "Elastic constants in GPa (atoms relaxed under strains of about 2%, x along a and y in the plane of a and b): C₁₁ = 534, C₁₂ = 48.2, C₁₃ = 61.2, C₃₃ = 410, C₄₄ = 196.", "A polycrystal, by Hill's mean: bulk modulus 201 GPa, shear modulus 213 GPa, Young's modulus 472 GPa, Poisson's ratio 0.11.", "With 1,210 k-points on the coarse mesh in place of 900, the bulk and shear moduli are 201 and 213 GPa, and single strains' stiffnesses move by up to 1%.", "Held at the hybrid's lattice and not its own, and with its atoms relaxed, r²SCAN gives a bulk modulus of 202 GPa and a shear modulus of 208 GPa."], "on_the_method": {"caveats": ["With 1,210 k-points on the coarse mesh in place of 900, the bulk and shear moduli are 201 and 213 GPa, and single strains' stiffnesses move by up to 1%."]}}, "run_times": {"this_calculation": ["r²SCAN relaxation in a fixed cell for the elastic constants, 5 runs (3 atoms, 11,109 k-points): from 3 s (1 step) to 28 s (3 steps) on 16 vCPUs, summing to 54 s.", "HSE06 relaxation in a fixed cell for the elastic constants, 4 runs (3 atoms, 900 k-points): from 21 s (1 step) to 3.2 min (3 steps) on 16 vCPUs, summing to 4.6 min.", "r²SCAN single point for the elastic constants, 10 runs (3 atoms): from 2 s (900 k-points) to 6 s (11,109 k-points) on 4 vCPUs, summing to 33 s.", "r²SCAN single point for the elastic constants, 2 runs (3 atoms, 11,109 k-points): 5 to 9 s each on 16 vCPUs.", "HSE06 single point for the elastic constants, 4 runs (3 atoms, 1,210 k-points): 19 to 45 s each on 16 vCPUs, summing to 2.1 min.", "Together these used 2.1 vCPU-hours."]}}